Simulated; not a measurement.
{"formula": "HoSe", "space_group": "Fm-3m", "property": "surface energy and work function", "of": {"face": "(1 1 0)", "termination": "half a plane of HoSe, with HoSe at 2.02 Å beneath it as cut"}, "method": {"name": "r²SCAN on a slab", "program": "our DFT code", "known_error": "In our r²SCAN tests, work functions were 0.2 eV too low on average and up to 0.7 (37 faces of 16 crystals), and five elements' mean surface energies within 21% of measurement; compounds' are untested."}, "notes": ["The surface stress is rough: in our test on one face of a metal, it went from 0.8 to 1.9 N/m with the mesh and the thickness.", "The cut leaves half of one plane on each side, and a face that ends in a whole plane can have very different values.", "The cut breaks 17.4 Ho–Se (2.85 Å) bonds per nm², for the two new faces together.", "The slab is bare and stoichiometric. A learned potential (PET-OMat) chose its cut and starting positions, from which r²SCAN relaxed it. A reconstruction may have been missed, and no other thickness was tried.", "The remaining notes are on the crystal's structure and ground state.", "A real form can lie above another if it is made at high pressure or temperature. DFT can also misrank two forms, as r²SCAN puts rutile above anatase, and hcp Co above bcc.", "Ho is calculated as trivalent, with its 4f electrons held in the core, so their moment and levels are left out. Its PAW file is pslibrary's, regenerated with an added f projector that was set by agreement with VASP."], "caution": "The crystal's structure or ground state is in some doubt; see the notes after the results.", "values": {"surface_energy_J_per_m2": 0.84, "work_function_eV": 2.5, "tensile_surface_stress_averaged_over_directions_N_per_m": 1.1, "outer_atoms_move_out_from_slab_middle_A": {"Ho": -0.39, "Se": 0.16}}, "structure": {"cell": {"a": 5.701}, "sites": [["Ho", "4a", 0, 0, 0], ["Se", "4b", 0.5, 0.5, 0.5]], "relaxed_in": "r²SCAN", "starting_structure": "a measured one from the Crystallography Open Database", "slab": {"atoms": 32, "thickness_A": 16.1, "surface_cell": {"a": 5.7, "b": 8.06, "gamma": 90.0}}}, "ground_state": {"method": "r²SCAN", "program": "our DFT code", "energy_above_hull_meV_per_atom": 7, "magnetic_order_without_4f_moments": "none"}, "notes_on_the_results": {"notes": ["Another cut of this face gives 0.97 J/m².", "The remaining notes are on the crystal's structure and ground state.", "The crystal lies 7 meV per atom above another structure of this formula, one from OQMD in space group P6_3/mmc."]}, "run_times": {"this_property": ["The learned potential PET-OMat, first guess at the structure, which DFT may not use (2 atoms): 8 s on 4 vCPUs (Intel Xeon).", "The learned potential PET-OMat, screening and relaxations of candidate slabs, 3 runs (at most 112 atoms): from 22 s (1 face) to 43 s (7 faces) on 16 vCPUs, summing to 99 s.", "Our DFT code, r²SCAN relaxation in a fixed cell, 5 runs (cell with vacuum): from 11 s (10 atoms, 81 k-points, 5 steps) to 61 s (32 atoms, 35 k-points, 7 steps) on 16 vCPUs (AMD EPYC), summing to 2.6 min.", "Our DFT code, r²SCAN single point, 7 runs: from 25 s (2 atoms, 4,508 k-points) to 68 s (4 atoms, 2,240 k-points) on 4 vCPUs (AMD EPYC), summing to 5.1 min.", "Our DFT code, r²SCAN single point, 3 runs (cell with vacuum): from 26 s (16 atoms, 140 k-points) to 56 s (32 atoms, 70 k-points) on 16 vCPUs, summing to 1.9 min.", "Together these used 2.0 vCPU-hours.", "These runs were for 5 cuts of its faces together."]}}